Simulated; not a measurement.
{"formula": "SnO2Se2Cl8", "space_group": "C2/c", "property": "lattice thermal conductivity", "of": {"temperature_K": 600}, "method": {"name": "the phonons' Boltzmann equation with three-phonon, four-phonon and isotope scattering, and wave-like tunnelling between branches, on forces from r²SCAN+rVV10", "program": "The DFT code, phono3py 4.13 and FourPhonon 1.3, with our own scripts for the force constants", "known_error": "In our tests near 300 K, some in PBEsol, crystals that were too anharmonic for this method or had imaginary modes came out at 0.3 to 4 times the measured value."}, "notes": ["The crystal is taken as perfectly ordered, and any mixing of its elements on one kind of site, as in a solid solution, would usually lower the conductivity, and greatly if their masses differ widely.", "An element's sites are numbered in the order in which the structure lists them.", "Wavevectors q are in the reciprocal axes of the conventional cell.", "The values leave out spin–orbit coupling.", "The remaining notes are on the crystal's structure and ground state.", "In a crystal of molecules, the gap in r²SCAN+rVV10 was typically 35 to 45% narrower than by G₀W₀ in our tests."], "caution": "Some of these results are doubtful; see the notes after them.", "structure": {"cell": {"a": 9.008, "b": 9.114, "c": 16.204, "beta": 94.36}, "sites": [["Sn", "4e", 0, 0.1966, 0.25], ["O", "8f", 0.0001, 0.0169, 0.3371], ["Se", "8f", 0.1597, 0.0666, 0.8684], ["Cl", "8f", 0.0102, 0.366, 0.3617], ["Cl", "8f", 0.0661, 0.2488, 0.9329], ["Cl", "8f", 0.2378, 0.0606, 0.4772], ["Cl", "8f", 0.2681, 0.1631, 0.2578]], "relaxed_in": "r²SCAN+rVV10", "starting_structure": "a calculated one from the Materials Project"}, "values": {"conductivity_W_per_m_K": null}, "ground_state": {"method": "r²SCAN+rVV10", "program": "dft", "energy_above_hull_meV_per_atom": 0, "magnetic_order": "none"}, "notes_on_the_results": {"notes": ["The conductivity isn't settled, since at 600 K the calculated widths of its phonons are on average 19.9% of their frequencies, counting none as over 100%, and we trust this perturbation theory only up to 8%. Without four-phonon scattering, whose calculated rates are unsure once they are so high, the mean width would be 9.5%. The fitted force constants give no imaginary phonon.", "Much of the heat would pass by tunnelling between modes, which this method overestimates in a crystal of weakly bound layers, chains or molecules. The solution itself came to 0.32 W/(m K), as a mean over directions. That and the figures below may be far off, and count as no values. In our tests, crystals that were too anharmonic mostly came out at 0.4 to 0.9 times their measured conductivities, but CuI at 4 times. The force constants were fitted to the forces in 70 randomly displaced supercells, with Born charges found by perturbation theory with r²SCAN.", "By direction, the solution came to 0.33 W/(m K) along a, 0.31 along b and 0.32 along c, and its principal values are 0.28, 0.31 and 0.38. The lowest lies 40° from c. The lowest isn't settled, since much of it is tunnelling between modes, which this method overestimates across weakly bound layers or chains. The middle principal value, 0.31, may be too high, since 80% of it is tunnelling between modes, which this method overestimates across weakly bound chains or molecules.", "The heat capacity is 1.57 MJ/(m³ K). In displacements as large as classical thermal motion's, the cubic forces are 25% of the harmonic ones. The strongest bonds set that figure, which says little of a loosely held atom. Over all the modes, most of which carry little heat, the phonons' widths are on average 19.9% of their frequencies, and would be 9.5% without four-phonon scattering. Four-phonon collisions make 35% of the scattering of those that carry the heat.", "Half of the heat is carried by phonons below 20 cm⁻¹, and nine tenths below 143, in a spectrum that reaches 821 and whose widest gap runs from 446 to 781. Half is carried by free paths of over 1.9 nm, in modes that hold 0.60% of the heat capacity. Half is carried by phonons that are faster than 1.4 km/s, and half by those that live longer than 1.4 ps. These medians follow whichever modes still carry the heat, so more scattering can raise them.", "By frequency, in steps of 50 cm⁻¹ from zero, the shares of the heat are 83, 5, 3, 2, 0, 0, 1 and 3%, with 2% above 400. By branch, counted from the lowest at each wavevector, the first 6 carry 23, 24, 18, 8, 5 and 3%, and the other 72 together 21%.", "These are the 8 modes with the largest shares of the heat on this mesh of 294 wavevectors, each with its number of equivalent wavevectors, its frequency, speed and lifetime, and their joint share: branch 3 at q = (1/7, 0, 0), ×2, 11 cm⁻¹, 2.5 km/s, 5.2 ps, 3.4%; branch 2 at q = (1/7, 0, 0), ×2, 8 cm⁻¹, 2.0 km/s, 7.2 ps, 3.0%; branch 3 at q = (0, 1/7, 0), ×2, 11 cm⁻¹, 2.1 km/s, 5.6 ps, 2.6%; branch 2 at q = (0, 1/7, 0), ×2, 9 cm⁻¹, 1.7 km/s, 8.4 ps, 2.6%; branch 3 at q = (1/7, 1/7, 0), ×4, 17 cm⁻¹, 2.2 km/s, 2.4 ps, 2.3%; branch 2 at q = (0, 0, 1/3), ×2, 13 cm⁻¹, 1.7 km/s, 4.8 ps, 2.3%; branch 1 at q = (0, 1/7, 1/3), ×4, 10 cm⁻¹, 1.5 km/s, 4.1 ps, 2.1%; branch 2 at q = (1/7, 1/7, 0), ×4, 13 cm⁻¹, 1.8 km/s, 3.5 ps, 2.1%. The modes nearest Γ also stand for the longer waves that the mesh misses, so their shares, and those of the lowest frequencies, depend on the mesh. The four-phonon rates are sampled at random, so the lifetime and share of a mode that is scattered mostly that way can be far off.", "It would be 16% higher without four-phonon scattering, the same with one isotope of each element, and the same by relaxation times, which treat every collision as resisting the flow. Tunnelling between modes gives 80% of it, or 0.26 W/(m K), which is left out of the shares of the heat above. Our own correction for the longest sound waves, which phono3py's mesh samples poorly, gives 3% of the conductivity. In grains of 100 nm, whose walls scatter every phonon, it is 0.32 W/(m K), or 100% as much. That includes 0.26 W/(m K) of tunnelling, which was calculated again with the walls' scattering added to the modes' widths. Of the heat in those grains, tunnelling aside, half is carried below 21 cm⁻¹ and nine tenths below 149, and the lowest three branches carry 63%. Tunnelling isn't calculated again for the mean values without four-phonon scattering and with one isotope of each element, but is held at 0.26 W/(m K).", "By the fitted force constants, the lowest optical mode at Γ is 26 cm⁻¹, moving the atoms mostly along a, with 41% of its kinetic energy on Cl (16% on Cl4 and 14% on Cl1), 29% on Sn and 23% on Se; and the lowest mode of the waves that double the cell, at q = (0, 0, 1/2), is 16 cm⁻¹, moving the atoms mostly along a, with 46% of its kinetic energy on Cl (13% on Cl4 and 11% on Cl1), 25% on Se and 22% on Sn. Under 40 cm⁻¹ the fit can be off by tens of cm⁻¹, and can hide a weak instability. A mode can be low because its atoms are heavy, so these shares needn't show which atom is held most loosely.", "At 600 K its phonons are strongly damped. Heat then also shifts their frequencies, which is left out, and can change the value by a third or more.", "A separate calculation of its harmonic spectrum, by frozen waves, found no imaginary mode at its own wavevectors."]}, "run_times": {"this_property": ["Drawing of randomly displaced supercells: 3 s on 4 vCPUs (AMD EPYC).", "r²SCAN+rVV10 single point, 74 runs: from 6 s (78 atoms, 2 k-points) to 48 s (130 atoms, 2 k-points) on 16 vCPUs, summing to 17 min.", "r²SCAN DFPT permittivity and Born charges with their ground state (26 atoms, 16 k-points, further k-points of its own for the field's response): 25 s on 16 vCPUs (AMD EPYC).", "phono3py and FourPhonon, phonon Boltzmann transport with three-phonon scattering and randomly sampled four-phonon processes, after a fit of force constants to given forces (26 atoms, 294 three-phonon q-points): 13 min on 16 vCPUs (AMD EPYC).", "Together these used 8.1 vCPU-hours."]}}